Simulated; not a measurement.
{"formula": "CuNb3O8", "space_group": "P2_1/c", "property": "relaxed structure and ground state", "method": {"name": "rVV10", "program": "VASP 6.6.1", "in_general": "The crystal is relaxed with density functional theory in VASP, a plane-wave PAW code, using rVV10, a nonlocal van der Waals functional, with spin. DFT starts from a learned potential's guess (PET-MAD or PET-OMat) where that lies near the starting structure, and from the starting structure too where the guess goes far. A few collinear magnetic orders are tried wherever a moment survives, and the relaxation keeps the starting symmetry unless such an order lowers it. All this is at 0 K, for perfectly ordered crystals, without zero-point energy, spin–orbit coupling or a Hubbard U. VASP gives the energies, forces and stresses, and our own optimiser moves the atoms and the cell, with the stress corrected for the finite cutoff."}, "values": {"volume_Å3_per_atom": 11.98, "density_g_per_cm3": 5.43, "formation_energy_eV_per_atom": -2.552, "band_gap_eV": 0.76, "least_direct_gap_eV": 0.84, "magnetic_order": "none"}, "structure": {"cell": {"a": 7.61, "b": 5.118, "c": 15.444, "beta": 107.1}, "sites": [["Cu", "4e", 0.2407, 0.2446, 0.0803], ["Nb", "4e", 0.0151, 0.7462, 0.1642], ["Nb", "4e", 0.2476, 0.7504, 0.4236], ["Nb", "4e", 0.4924, 0.2398, 0.3326], ["O", "4e", 0.0033, 0.07, 0.0984], ["O", "4e", 0.0845, 0.5806, 0.7842], ["O", "4e", 0.1472, 0.0737, 0.4531], ["O", "4e", 0.2348, 0.6056, 0.1554], ["O", "4e", 0.2786, 0.0776, 0.8452], ["O", "4e", 0.3514, 0.604, 0.5384], ["O", "4e", 0.4165, 0.0741, 0.2182], ["O", "4e", 0.4576, 0.5722, 0.8993]], "relaxed_in": "rVV10", "starting_structure": "a calculated one from the Materials Project", "before_relaxation": {"space_group": "P2_1/c", "cell": {"a": 7.662, "b": 5.101, "c": 15.563, "beta": 107.17}, "sites": [["Cu", "4e", 0.2339, 0.2418, 0.0778], ["Nb", "4e", 0.0171, 0.7404, 0.1649], ["Nb", "4e", 0.2486, 0.7458, 0.4241], ["Nb", "4e", 0.492, 0.2355, 0.3327], ["O", "4e", 0.0027, 0.067, 0.0993], ["O", "4e", 0.0844, 0.585, 0.784], ["O", "4e", 0.1484, 0.0722, 0.4522], ["O", "4e", 0.2338, 0.5978, 0.1534], ["O", "4e", 0.2803, 0.0804, 0.8453], ["O", "4e", 0.348, 0.5996, 0.5389], ["O", "4e", 0.4165, 0.0695, 0.2192], ["O", "4e", 0.4578, 0.5749, 0.9]]}}, "notes_on_the_results": {"notes": ["Relaxed CuNb₃O₈: space group P2_1/c, 48 atoms in the primitive cell, 11.98 Å³ per atom, 5.43 g/cm³", "Neighbours: Cu has 6 O at 2.10 to 2.41 Å [CuO₆ octahedron, uneven bonds, angles 76 to 104°]. Nb1 has 6 O (5 at 1.86 to 2.09 and 1 at 2.37 Å) [NbO₆ octahedron, uneven bonds, angles 75 to 104°]. Nb2 and Nb3 have 6 O at 1.87 to 2.31 Å [NbO₆ octahedron, uneven bonds, angles 76 to 106°]. O1, O3 and O7 have 2 Nb at 1.89 to 2.08 Å and 1 Cu at 2.10 to 2.33 Å. O2 and O5 have 3 Nb at 1.94 to 2.37 Å. O4 and O6 have 2 Nb (1 at 1.86 to 1.87 and 1 at 2.14 to 2.15 Å) and 1 Cu at 2.15 to 2.19 Å. O8 has 2 Nb at 1.96 and 1.97 Å (136° apart) and 1 Cu at 2.41 Å. The shortest Nb–Nb distance is 3.27 Å and Cu–Nb 3.28 Å.", "Formation energy: −2.552 eV per atom, from fcc Cu (space group Fm-3m), bcc Nb (space group Im-3m) and O₂ molecules.", "Magnetism: no moments. No lower state came from starting with parallel or opposed spins.", "Band gap (rVV10): 0.76 eV, indirect, from the zone-boundary point k = (0.5, 0.5, −0.5) to a point near k = (0, 0.29, 0). The least direct gap is 0.84 eV, at a point near k = (0, 0.36, 0). Here k is in the reciprocal axes of the conventional cell."]}, "run_times": {"this_calculation": ["The learned potential PET-MAD, first guess at the structure, which DFT may not use (48 atoms): 20 s on 4 vCPUs (Intel Xeon).", "VASP, rVV10 single point, 5 runs (48 atoms): from 18 min (18 k-points, light settings) to 28 min (48 k-points) on 32 vCPUs (AMD EPYC), summing to 1.8 h.", "The learned potential PET-OMat, finite-difference Hessian to precondition DFT's relaxation (48 atoms): 17 s on 4 vCPUs (AMD EPYC).", "VASP, rVV10 relaxation (48 atoms, 18 k-points, 4 steps): 33 min on 32 vCPUs (AMD EPYC).", "VASP, rVV10 single point with band energies (48 atoms, 36 k-points, bands at 171 k-points): 52 min on 32 vCPUs (AMD EPYC).", "Together these used 104 vCPU-hours."]}}